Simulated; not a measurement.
{"formula": "Ba3V2O8", "space_group": "R-3m", "property": "the optical frequencies, with the atoms that move in each", "method": {"name": "lattice dynamics at Γ, starting from the crystal as relaxed in r²SCAN+D4", "program": "our DFT code", "run_in": "r²SCAN+D4", "as_run": ["Our DFT code calculated the vibrations at Γ from displacements in r²SCAN+D4, for the relaxed crystal."], "in_general": "The harmonic frequencies at the zone centre of the primitive cell are calculated in the ground state's own method and magnetic order, for a metal or an insulator. They leave out the longitudinal shift, anharmonicity and the rest of the zone, so they can't show that a crystal is stable. Against 15 or more crystals' measurements, r²SCAN's and HSE06's highest frequency was typically 2 or 3% off, more if soft. Our DFT code gives the force constants, or VASP the forces on displaced atoms, from which our own scripts take them. The scripts impose the crystal's symmetry and the acoustic sum rule, and find the modes."}, "notes": ["Our DFT code calculated the vibrations at Γ from displacements in r²SCAN+D4, for the relaxed crystal."], "structure": {"cell": {"a": 5.772, "c": 21.295}, "sites": [["Ba", "3a", 0, 0, 0], ["Ba", "6c", 0, 0, 0.205], ["V", "6c", 0, 0, 0.4071], ["O", "6c", 0, 0, 0.3275], ["O", "18h", 0.1613, 0.8387, 0.5656]], "relaxed_in": "r²SCAN+D4", "starting_structure": "a measured one from the Crystallography Open Database"}, "values": {"lowest_optical_vibration_at_Γ_in_cm⁻¹": 43, "highest_vibration_at_Γ_without_the_longitudinal_shift_in_cm⁻¹": 875}, "notes_on_the_results": {"notes": ["Optical vibrations at Γ in cm⁻¹, each with the element that has the largest share of its kinetic energy: 43 (×2, 66% Ba), 97 (100% O), 104 (×2, 96% Ba), 106 (×2, 52% Ba), 109 (92% Ba), 119 (100% O), 131 (×2, 58% O), 138 (99% Ba), 166 (36% Ba), 168 (×2, 77% O), 171 (×2, 98% O), 184 (50% V), 330 (×2, 100% O), 347 (×2, 89% O), 359 (×2, 83% O), 378 (79% O), 382 (×2, 79% O), 423 (91% O), 798 (×2, 64% O), 803 (×2, 64% O), 827 (73% O), 850 (64% O), 865 (100% O), 875 (94% O). In a polar crystal these are the transverse frequencies.", "Each element's frequency in cm⁻¹, if one of its atoms moved in every primitive cell, all in step, with the other atoms held, as a root mean square over sites and directions: Ba 102, V 521 and O 474. The root mean square of all the frequencies at Γ, with the three acoustic ones as zero, is 427 cm⁻¹."]}, "run_times": {"this_calculation": ["Our DFT code, r²SCAN+D4 finite-difference Γ-point phonons with their ground state (13 atoms, 4×4×4 k-mesh): 67 s on 16 vCPUs (Intel Xeon)."]}}